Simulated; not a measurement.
{"formula": "Zr3Pd4In2", "space_group": "P-3m1", "property": "electric field gradients and quadrupole couplings", "method": {"name": "r²SCAN", "program": "our DFT code", "known_error": "In our tests on 74 crystals, 83 quadrupole couplings of various elements lay typically 10% from the measured ones, and within 25% four times in five, though small ones can be far off."}, "notes": ["The gradients are for atoms at rest. Vzz is the tensor's principal value of largest size. A coupling is the size of eQVzz/h, for the isotope's tabulated quadrupole moment Q (Stone, IAEA, INDC(NDS)-0833, 2021). A site's number counts its element's sites in the structure's order.", "Spin–orbit coupling is left out, which can move the gradients at and beside In. In our tests it moved some heavy elements' by next to nothing, and Bi's in Bi₂Se₃ by over half."], "caution": "Some of these results are doubtful; see the notes after them.", "structure": {"cell": {"a": 4.649, "c": 8.819}, "sites": [["Zr", "1a", 0, 0, 0], ["Zr", "2d", "1/3", "2/3", 0.4175], ["Pd", "2c", 0, 0, 0.3399], ["Pd", "2d", "1/3", "2/3", 0.0867], ["In", "2d", "1/3", "2/3", 0.776]], "relaxed_in": "r²SCAN", "starting_structure": "a calculated one from the Alexandria database"}, "values": {"sites": {"Zr1": {"Vzz_1e21_V_per_m2": 6.07, "asymmetry": 0.0, "isotope": "91Zr", "quadrupole_coupling_size_MHz": 25.8, "highest_NQR_line_MHz": 7.75}, "Zr2": {"Vzz_1e21_V_per_m2": 0.58, "asymmetry": 0.0, "isotope": "91Zr", "quadrupole_coupling_size_MHz": 2.49, "highest_NQR_line_MHz": 0.747}, "Pd1": {"Vzz_1e21_V_per_m2": -4.62, "asymmetry": 0.0, "isotope": "105Pd", "quadrupole_coupling_size_MHz": 73.7, "highest_NQR_line_MHz": 22.1}, "Pd2": {"Vzz_1e21_V_per_m2": -2.01, "asymmetry": 0.0, "isotope": "105Pd", "quadrupole_coupling_size_MHz": 32.1, "highest_NQR_line_MHz": 9.64}, "In": {"Vzz_1e21_V_per_m2": -6.28, "asymmetry": 0.0, "Vzz_axis": "along c (towards a neighbouring Pd)", "isotope": "115In", "quadrupole_coupling_size_MHz": 117, "highest_NQR_line_MHz": 19.5}}}, "ground_state": {"method": "r²SCAN", "program": "our DFT code", "energy_above_hull_meV_per_atom": 68, "magnetic_order": "none"}, "notes_on_the_results": {"notes": ["By Löwdin's projections, In's p orbital along the axis of Vzz holds 0.92 electrons, and the two across it 0.86 each on average. These counts move charge from anions to cations, so they compare only between sites with like neighbours, and to about 0.03 electron. In our tests an imbalance of under 0.2 electron followed the gradient poorly.", "The gradient at Pd1 and Pd2 is what is left of large parts that cancel. In our repeats of gradients over 0.3 × 10²¹ V/m² that passed our other checks, our DFT code's and VASP's sizes differed by over a quarter at 3 of 36 sites of Pd and 12 of 55 of Pt.", "At Zr1, Zr2, Pd1 and Pd2, a coarser mesh of k-points may change the gradient by up to a quarter, or by 0.04 × 10²¹ V/m² where it is small."]}, "run_times": {"this_property": ["Our DFT code, r²SCAN single point with electric field gradients, 2 runs (9 atoms): 9 s (1,536 k-points) and 11 s (3,000 k-points) on 16 vCPUs (AMD EPYC).", "Our DFT code, r²SCAN single point (9 atoms, 648 k-points): 44 s on 4 vCPUs (Intel Xeon).", "Together these used 8.3 vCPU-minutes."]}}